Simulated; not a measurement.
{"formula": "KNaTe", "space_group": "Pnma", "property": "point defect", "of": {"defect": "interstitial H"}, "method": {"name": "r²SCAN+rVV10 supercell at one k-point, searched from several starting structures in PBEsol, corrected for its size, and set against HSE06's band edges", "program": "VASP 6.6.1, with our DFT code for the band edges and the permittivity, and pydefect 0.10.1 for the correction", "known_error": "Hydrogen's levels were 0.07 eV from measured ones on average in eight semiconductors; formation energies were 0.5 eV off for Schottky and Frenkel pairs, nearly all in halides, and a like calculation of neutral oxygen vacancies was 0.8 eV off."}, "notes": ["Charges from +1 to −1 were calculated, in a supercell of 48 atoms whose images lie 12.5 Å apart. There, at one k-point, VASP relaxed ten defect structures with PBEsol, and then, with r²SCAN+rVV10, the best at each charge that the defect held. A relaxation stops, often at its first step in the second functional, once it is predicted to gain under 4 meV more in the first or 8 meV in the second, and that gain is counted. One that runs out of steps may have up to 50 meV left. The size correction (after Kumagai and Oba) uses a static permittivity of 7.4 to 8.1 by axis.", "H₂ is taken as no richer than at 1000 K and 1 bar, and all else is at 0 K.", "Only a few of its possible places were calculated, so a lower one may have been missed. Only the nearest neighbours are listed, so longer bonds may be left out. HSE06 often makes so wide a gap too narrow, by a few tenths of an eV or, in the widest, by over 2 eV, so levels may lie further from one edge or both than is given, and one just inside the true gap may be missed. The edges' error also passes into the formation energies of charged states, and of those with a shallow or localised carrier.", "The remaining notes are on the crystal's structure and ground state.", "The gap in r²SCAN+rVV10 is typically 20 to 30% too narrow, by our tests.", "With spin–orbit coupling a gap in r²SCAN+rVV10 is usually too narrow, so it needn't be nearer the real one than the gap without."], "values": {"host_band_gap_eV": 2.89, "stable_charges": [1, -1], "transition_levels": [{"charges": "+1/-1", "above_valence_band_eV": 1.62, "below_conduction_band_eV": 1.28}], "formation_energy_with_fermi_level_at_valence_band_top_eV": {"+1": 0.65, "0": 2.38, "-1": 3.88}, "formation_energy_with_fermi_level_in_mid_gap_eV": 2.09, "growth_for_these_energies": {"favours_the_defect": "most", "chemical_potentials_from_elements_at_0_K_eV": {"H": -0.71}, "in_equilibrium_with": ["H₂ gas at 1000 K and 1 bar"]}, "capture_of_a_carrier": {"charge_before": -1, "captures": "hole", "zero_phonon_line_eV": 1.5, "relaxation_energy_eV": 0.72, "mean_phonon_energy_meV": 20, "huang_rhys_factor": 36.7, "classical_barrier_to_nonradiative_capture_eV": 0.21, "emission_peak_if_radiative_eV": 0.78, "emission_width_at_300_K_eV": 0.46}}, "structure": {"cell": {"a": 8.491, "b": 5.106, "c": 9.186}, "sites": [["K", "4c", 0.0113, 0.25, 0.1892], ["Na", "4c", 0.1473, 0.25, 0.5747], ["Te", "4c", 0.2767, 0.25, 0.8952]], "relaxed_in": "r²SCAN+rVV10", "starting_structure": "a measured one from the Crystallography Open Database"}, "ground_state": {"method": "r²SCAN+rVV10", "program": "our DFT code", "energy_above_hull_meV_per_atom": 0, "magnetic_order": "none"}, "notes_on_the_results": {"notes": ["Aligned by the mean electrostatic potential, HSE06's valence-band top lies 0.27 eV below r²SCAN+rVV10's, and its conduction-band bottom 0.04 eV below r²SCAN+rVV10's, whose gap is 2.66 eV with the supercell's settings. These values leave out spin–orbit coupling, which narrows the ground state's gap by 0.20 eV. Unless it is said below, a deep level stays put while those edges move, so its depth changes by that edge's shift.", "The level (+1/−1) takes more than one electron at once (negative U), and there the charge 0 lies 0.12 eV higher.", "At a charge of +1, it has 1 Te at 1.71 Å. At a charge of −1, it has 1 Na at 2.09 Å and 3 K at 2.45 to 2.54 Å.", "At a charge of −1 the defect can capture a hole from the valence-band top, which frees 1.50 eV. The atoms then move, by 5.2 amu^½ Å in mass-weighted distance, and give 0.72 eV to phonons, so the emission peaks at 0.78 eV. Of that relaxation, 0.18 eV is the correction for the cell's size, mostly for the ions' polarisation beyond it. The motion and its forces are only those within the cell. By the forces that set off that motion, the phonons' mean energy is 20 meV, and so the Huang–Rhys factor is 37. That makes the band 0.28 eV wide at half its height in the cold, and 0.46 eV at 300 K. The two states' parabolas cross 0.21 eV up, which is the classical barrier to capture without light. Any error in HSE06's gap passes into these energies. This capture is at the level (0/−1), 1.50 eV above the valence-band top and 1.39 eV below the conduction-band bottom. That isn't among the levels above, since the state at a charge of 0 misses being stable by 0.12 eV where it comes nearest. In that state, with one unpaired electron and 80% of the atoms' spin on one H and one Te, it has 1 Te at 2.36 Å, 3 K at 2.62 to 2.71 Å and 1 Na at 2.83 Å. Stiff modes rule the phonons' mean energy, so the Huang–Rhys factor is a lower bound. In our tests in GaN, this method's emission peaks were 0.15 to 0.9 eV too low.", "The remaining notes are on the crystal's structure and ground state.", "An estimate puts this formula's other structure higher. It rests on a stored DFT result in our DFT code's r²SCAN, shifted by a fit to the scale of our DFT code's r²SCAN+rVV10. Only the shift depends on a structure that a learned potential relaxed."]}, "run_times": {"this_property": ["Our DFT code, r²SCAN single point, 2 runs (12 atoms): 6 s (24 k-points) and 15 s (90 k-points) on 4 vCPUs (Intel Xeon).", "Our DFT code, r²SCAN single point with band energies (12 atoms, 24 k-points, bands at 54 k-points): 7 s on 16 vCPUs (Intel Xeon).", "Our DFT code, r²SCAN single point with band energies, 2 runs (12 atoms, bands at 4 k-points): 9 s (24 k-points) and 12 s (54 k-points) on 4 vCPUs (Intel Xeon).", "Our DFT code, HSE06 single point (12 atoms, 45 k-points): 58 s on 16 vCPUs (Intel Xeon).", "Our DFT code, r²SCAN DFPT Γ-point phonons, permittivity and Born charges with their ground state (12 atoms, 54 k-points, 360-point k-mesh for the field's response in a reduced basis): 7.0 min on 16 vCPUs (Intel Xeon).", "pydefect, finite-size charge corrections, 11 runs: 2 to 3 s each on 4 vCPUs (AMD EPYC), summing to 24 s.", "Its runs, timed or not, include those on the perfect crystal, and any on an element, but not those behind its hull of competing phases."]}}